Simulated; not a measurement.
{"formula": "Sb2XeF16", "space_group": "P-1", "property": "Mössbauer parameters", "of": {"nucleus": "121Sb"}, "method": {"name": "r²SCAN+rVV10", "program": "dft", "known_error": "In our tests its isomer shifts missed 16 measured ones by 0.5 mm/s on average, and its quadrupole couplings missed 83 measured ones of various elements, three of them Sb's, by 10% in the median."}, "notes": ["The parameters are for atoms at rest. Velocities are for the γ ray of 37.13 keV. The coupling is eQVzz, for the ground level's tabulated quadrupole moment Q of −543 mb (Stone, IAEA, INDC(NDS)-0833, 2021). A site's number counts its element's sites in the structure's order.", "The isomer shift is against InSb, from the density at the nucleus by a straight line that is fitted to the measured shifts of 16 sites. In our tests that line put InSb itself at +0.47 mm/s, and not at zero. How well it ranks similar crystals hasn't been tested.", "Spin–orbit coupling is left out, which can move the gradients at and beside Sb and Xe. In our tests it moved some heavy elements' by next to nothing, and Bi's in Bi₂Se₃ by over half.", "The remaining notes are on the crystal's structure and ground state.", "In a crystal of molecules, the gap in r²SCAN+rVV10 was typically 35 to 45% narrower than by G₀W₀ in our tests.", "With spin–orbit coupling a gap in r²SCAN+rVV10 is usually too narrow, so it needn't be nearer the real one than the gap without."], "caution": "The crystal's structure or ground state is in some doubt; see the notes after the results.", "values": {"sites": {"Sb1": {"isomer_shift_mm_per_s": 9.65, "quadrupole_coupling_mm_per_s": -6.99, "Vzz_1e21_V_per_m2": 15.9, "asymmetry": 0.35, "Vzz_axis": "towards a neighbouring F"}, "Sb2": {"isomer_shift_mm_per_s": 9.73, "quadrupole_coupling_mm_per_s": -4.41, "Vzz_1e21_V_per_m2": 10.1, "asymmetry": 0.08, "Vzz_axis": "towards a neighbouring F"}}, "mean_isomer_shift_mm_per_s": 9.69}, "structure": {"cell": {"a": 8.372, "b": 8.31, "c": 9.033, "alpha": 68.71, "beta": 74.7, "gamma": 76.77}, "sites": [["Sb", "2i", 0.1035, 0.2003, 0.2437], ["Sb", "2i", 0.2747, 0.5854, 0.2535], ["Xe", "2i", 0.2653, 0.1228, 0.7029], ["F", "2i", 0.0164, 0.6959, 0.9232], ["F", "2i", 0.0087, -0.0085, 0.3223], ["F", "2i", 0.0478, 0.6878, 0.2586], ["F", "2i", 0.0588, 0.6937, 0.621], ["F", "2i", 0.1344, 0.0364, 0.9064], ["F", "2i", 0.2135, 0.4191, 0.1631], ["F", "2i", 0.1993, 0.4257, 0.4601], ["F", "2i", 0.2384, 0.1126, 0.4034], ["F", "2i", 0.2727, 0.3176, 0.7548], ["F", "2i", 0.283, 0.1198, 0.1027], ["F", "2i", 0.3317, 0.72, 0.0371], ["F", "2i", 0.3135, 0.8961, 0.6949], ["F", "2i", 0.3257, 0.7376, 0.3371], ["F", "2i", 0.4278, 0.0334, 0.823], ["F", "2i", 0.4541, 0.1721, 0.5414], ["F", "2i", 0.4859, 0.45, 0.2464]], "relaxed_in": "r²SCAN+rVV10", "starting_structure": "a calculated one from the Materials Project"}, "ground_state": {"method": "r²SCAN+rVV10", "program": "dft", "energy_above_hull_meV_per_atom": 0, "magnetic_order": "none"}, "notes_on_the_results": {"notes": ["By Löwdin's projections, Sb1's valence shell holds 0.88 s and 1.45 p electrons, of which the p orbital along the axis of Vzz holds 0.49 electrons, and the two across it 0.48 each on average; Sb2's valence shell holds 0.88 s and 1.44 p electrons, of which the p orbital along the axis of Vzz holds 0.48 electrons, and the two across it 0.48 each on average. These counts move charge from anions to cations, so they compare only between sites with like neighbours, and to about 0.03 electron. In our tests an imbalance of under 0.2 electron followed the gradient poorly. In a few test crystals an s electron was worth about −19 mm/s of shift, and a p electron +1.", "The remaining notes are on the crystal's structure and ground state.", "The ground state's band edges weren't searched for again with spin–orbit coupling, so its gap with that may be too wide."]}, "run_times": {"this_property": ["r²SCAN+rVV10 single point with electric field gradients (38 atoms, 80 k-points): 58 s on 16 vCPUs (Intel Xeon).", "r²SCAN+rVV10 single point (38 atoms, 80 k-points): 60 s on 16 vCPUs (Intel Xeon).", "Together these used 31 vCPU-minutes."]}}